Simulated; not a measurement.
{"formula": "AgScSe2", "space_group": "P-3m1", "property": "point defect", "of": {"defect": "Zr on Sc's site"}, "method": {"name": "HSE06 supercell at one k-point, with the atoms held where r²SCAN left them after a search in PBEsol, and corrected for its size", "program": "VASP 6.6.1, with our DFT code for the band gap and the permittivities, our DFT code for the step to the valence-band top, and pydefect 0.10.1 for the correction", "known_error": "Twenty donors' levels were 0.13 eV from measured ones on average, but the eight deeper than 0.1 eV were 0.3 off and the worst 1.2. Any check of this hybrid's levels against measurement, here or in the notes, used r²SCAN's step from the supercell's highest filled level to the valence-band top. None was repeated with the hybrid's own step, which is used here. That step is calculated in our DFT code, and is taken to be the same in VASP."}, "notes": ["Charges from +1 to −3 were calculated, in a supercell of 48 atoms whose images lie 10.2 Å apart. There, at one mean-value k-point, away from Γ, VASP relaxed 20 defect structures with PBEsol, and then, with r²SCAN, the best at each charge that the defect held. A relaxation stops, often at its first step in the second functional, once it is predicted to gain under 4 meV more in the first or 8 meV in the second, and that gain is counted. One that runs out of steps may have up to 50 meV left. The size correction (after Kumagai and Oba) uses a static permittivity of 16 to 27 by axis.", "Only the nearest neighbours are listed, so longer bonds may be left out.", "The remaining notes are on the crystal's structure and ground state.", "r²SCAN puts Cu's and Ag's filled d levels too high, so such a compound's gap is typically 0.6 to 1.1 eV too narrow, and can close."], "caution": "Some of these results are doubtful; see the notes after them.", "values": {"host_band_gap_eV": 1.52, "stable_charges": [1, 0], "further_charges_may_be_stable": true, "transition_levels": [{"charges": "+1/0", "above_valence_band_eV": 1.32, "below_conduction_band_eV": 0.2}]}, "structure": {"cell": {"a": 3.896, "c": 6.627}, "sites": [["Ag", "1a", 0, 0, 0], ["Sc", "1b", 0, 0, 0.5], ["Se", "2d", "1/3", "2/3", 0.2683]], "relaxed_in": "r²SCAN", "starting_structure": "a calculated one from the Materials Project"}, "ground_state": {"method": "r²SCAN", "program": "our DFT code", "energy_above_hull_meV_per_atom": 0, "magnetic_order": "none"}, "notes_on_the_results": {"notes": ["VASP then ran HSE06 on four of the defect's structures and on the perfect cell, with the atoms held. Those are the states that were stable in r²SCAN or might become so, with any other spin that lay lowest in PBEsol but that neither of the two could hold, and the hybrid hasn't tested any other charge. The valence-band top is the perfect cell's highest level, moved by HSE06's own step from its k-point to the true top, and the gap of 1.5 eV is HSE06's by our DFT code. The step from the perfect cell's highest filled level to the valence-band top is 0.46 eV, by two HSE06 runs in our DFT code on r²SCAN's structures: the perfect supercell at its one k-point, and the crystal's own cell on a k-mesh. Having only one k-point shifts that level, usually downwards through the exact exchange, and counting the step from it cancels that error.", "As the Fermi level rises through the gap, the defect's charge goes from +1 to 0. (+1/0) lies 1.32 eV above the valence-band top and 0.20 eV below the conduction-band bottom. No negative state was found to be stable in the gap (though the crossing (0/−1) lies only 0.07 eV inside the conduction band).", "Counting from the valence-band top, the study from r²SCAN's energies, in the same gap, has (+1/0) at 1.28 eV.", "At a charge of +1, it has 6 Se at 2.71 Å and 2 Ag at 3.34 Å, where Sc had 6 Se at 2.72 Å and 2 Ag at 3.31 Å. At a charge of 0, with one unpaired electron and 67% of the atoms' spin on one Zr, it has 6 Se at 2.74 to 2.76 Å and 2 Ag at 3.33 Å, where Sc had 6 Se at 2.72 Å and 2 Ag at 3.31 Å.", "Where Zr has a partly filled d or f shell, its levels are less sure, since its structures and spins come from semilocal functionals, and a hybrid too can misplace such a shell. At a charge of −1 the extra electrons spread widely from each of the search's usual starting structures that settled in PBEsol, whose conduction band lies too low. A DX centre isn't ruled out."]}, "run_times": {"this_property": ["Our DFT code, r²SCAN single point (4 atoms, 144 k-points): 5 s on 4 vCPUs (AMD EPYC).", "Our DFT code, HSE06 single point with band energies (4 atoms, 196 k-points, bands at 3 k-points): 34 s on 16 vCPUs (AMD EPYC).", "Our DFT code, r²SCAN single point with band energies (4 atoms, 243 k-points, bands at 4 k-points): 5 s on 4 vCPUs (AMD EPYC).", "Our DFT code, r²SCAN DFPT Γ-point phonons, permittivity and Born charges with their ground state (4 atoms, 196 k-points, 405-point k-mesh for the density and further k-points of its own for the field's response): 72 s on 4 vCPUs (AMD EPYC).", "pydefect, finite-size charge corrections, 26 runs: 2 to 4 s each on 4 vCPUs (AMD EPYC), summing to 71 s.", "Our DFT code, HSE06 single point of the perfect supercell for the step to the valence-band top (48 atoms, 1 k-point): 26 s on 16 vCPUs (Intel Xeon).", "Our DFT code, HSE06 single point with band edges for the step to the valence-band top (4 atoms, 256 k-points): 13 s on 16 vCPUs (Intel Xeon).", "Its runs, timed or not, include those on the perfect crystal, and the semilocal search for the defect's structures."]}}